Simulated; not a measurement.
{"material": "amorphous Al₅₉Si₄₁ oxide", "family": "silicate glasses and oxynitrides", "design": {"base": "Al", "second": "Si", "second_percent": 41, "third": null, "third_percent": 0, "fourth": null, "fourth_percent": 0, "nitrogen": 0}, "nominal_atomic_percent": {"Al": 21.81, "O": 63.03, "Si": 15.16}, "method": "One cell of this glass, which learned potentials quenched from the melt and DFT then relaxed. One cell's values scatter about the glass's. Springs kept the hot anions from pairing. So fast a quench leaves more disorder than a real glass has, and the composition may really crystallise or unmix. VASP then calculated the cells in r²SCAN+rVV10 at one k-point, without spin. A cell counts as relaxed if no force is over 0.15 eV/Å. A learned potential proposes how the ions follow a strain or a field, and directions in which it slides are pinned. That can leave one cell's modulus a fifth too high. The moduli are Voigt's averages, an upper bound. Neighbours are counted within 1.32 times the cation's usual distance to its three nearest anions, and their means are over the cations. The mean bond length averages each kind of bond's median. The formation energy is from the elements' crystals and molecules, whose runs had their own cutoff and k-meshes, with no correction. The electrons' responses are plain r²SCAN's. The spectrum is of independent electrons on a finer mesh, with the empty bands raised by HSE06's shift. Tauc's line is fitted where α is 30,000 to 200,000 per cm, and no gap is given where it ends well below the cells' lowest transitions. The index is at 633 nm, from ε∞ in a finite field, with that spectrum's dispersion.", "check_against_measurements": {"summary": "Against measurements on dense films and bulk glasses of oxides and oxynitrides, this method's mean error, and its root-mean-square error in a change, were: density 1% low and 5% (45 cases); Young's modulus 18% low and 21% (29 cases); index 1% high and 3% (34 cases); dielectric constant κ 3% low and 37% (76 cases); Tauc gap 13% low and 23% (31 cases, and 1 with no value). Over amorphous materials of all sorts, they were 1% high and 2% for 50 bond lengths, and 1% high and 13% for 53 coordination numbers. No formation energy or thermal conductivity was compared.", "properties": {"density": {"bar": "met", "least_change_taken_as_resolved": "12%"}, "Young's modulus": {"bar": "missed, with an error in a change of 21% (23% among films), against a bar of 11% and 64% for predicting no change", "least_change_taken_as_resolved": "26%"}, "refractive index": {"bar": "missed, with an error in a change of 4.1% among films, against a bar of 3.5% and 19% for predicting no change", "least_change_taken_as_resolved": "7%"}, "dielectric constant κ": {"bar": "missed, with an error in a change of 37% (45% among films), against a bar of 15% and 90% for predicting no change", "least_change_taken_as_resolved": "57%"}, "Tauc gap": {"bar": "missed, with an error in a change of 23%, against a bar of 9% and 39% for predicting no change", "least_change_taken_as_resolved": "26%"}, "mean bond length": {"bar": "missed, with an error in a change of 2.7% among films, against a bar of 2% and 22% for predicting no change", "least_change_taken_as_resolved": "4%"}, "mean coordination number": {"bar": "missed, with an error in a change of 13% (15% among films), against a bar of 10% and 69% for predicting no change", "least_change_taken_as_resolved": "17%"}}}, "atoms_in_the_cell": {"Al": 22, "O": 63, "Si": 15}, "density_g_per_cm3": 2.653, "youngs_modulus_gpa": 95.866, "mean_coordination": 4.162, "mean_bond_length_angstrom": 1.72, "formation_energy_ev_per_atom": -3.053, "static_dielectric_constant": 5.847, "refractive_index": 1.571, "tauc_gap_ev": 6.084, "bulk_modulus_gpa": 63.151, "shear_modulus_gpa": 38.439, "electronic_dielectric_constant": 2.435, "hse06_gap_between_levels_at_gamma_ev": 5.48, "failures": [], "structure_from_the_learned_potential": {"cubic_cell_side_angstrom": 10.831, "positions_angstrom": {"Al": [[4.724, 3.959, 7.585], [6.812, 8.005, 6.265], [6.639, 8.217, 1.434], [7.421, 0.292, 5.549], [3.963, 7.693, 4.911], [9.573, 3.809, 10.792], [2.041, 2.34, 3.87], [9.287, 2.087, 7.34], [3.006, 0.759, 1.167], [5.113, 10.239, 6.668], [2.624, 5.916, 1.005], [7.603, 5.554, 0.644], [10.166, 2.638, 4.926], [10.362, 4.82, 7.678], [7.198, 2.244, 10.811], [5.661, 2.117, 2.201], [1.405, 8.395, 10.023], [4.296, 10.805, 3.902], [0.065, 6.515, 0.692], [6.529, 6.37, 3.515], [8.533, 1.198, 2.649], [10.807, 8.163, 4.544]], "O": [[6.239, 2.738, 3.724], [4.254, 3.94, 9.247], [1.065, 5.708, 1.95], [5.164, 8.517, 5.981], [7.849, 10.778, 3.696], [9.478, 8.612, 3.52], [1.884, 10.027, 9.583], [10.807, 6.431, 4.151], [1.008, 9.59, 4.33], [7.801, 9.28, 5.545], [10.778, 8.045, 6.274], [6.263, 1.325, 9.665], [0.658, 3.733, 3.971], [1.63, 6.709, 10.566], [0.674, 1.458, 4.869], [3.813, 10.117, 7.738], [2.726, 9.858, 1.332], [4.408, 0.888, 2.404], [0.881, 5.813, 7.288], [9.396, 5.719, 0.706], [2.851, 0.659, 4.633], [8.857, 2.711, 3.638], [3.962, 9.015, 3.585], [10.13, 0.841, 2.24], [7.722, 3.978, 5.57], [10.76, 8.324, 0.325], [8.1, 8.682, 0.688], [1.476, 10.544, 6.796], [3.757, 4.541, 6.225], [7.546, 4.991, 3.195], [2.435, 5.635, 4.088], [3.332, 1.85, 10.731], [10.226, 4.275, 9.272], [10.16, 3.45, 6.529], [0.564, 1.044, 10.817], [3.41, 7.254, 1.736], [7.191, 6.2, 9.913], [1.757, 8.194, 8.17], [5.45, 3.038, 0.734], [3.275, 4.392, 0.783], [6.89, 8.231, 3.303], [10.403, 1.218, 8.303], [7.083, 7.864, 7.911], [8.877, 1.294, 5.793], [7.813, 3.865, 0.331], [5.21, 2.288, 7.306], [10.686, 3.293, 1.219], [2.534, 7.54, 5.851], [9.483, 10.232, 9.901], [6.655, 0.162, 7.259], [5.218, 9.115, 1.224], [6.083, 5.072, 7.379], [6.459, 6.489, 1.649], [9.283, 7.674, 9.274], [1.774, 1.67, 2.209], [4.813, 6.104, 4.261], [7.182, 6.514, 5.395], [7.195, 1.423, 1.581], [9.009, 1.934, 10.438], [3.495, 3.346, 3.9], [5.562, 0.137, 5.082], [7.766, 2.52, 7.984], [8.615, 5.729, 7.518]], "Si": [[3.68, 4.768, 4.662], [8.088, 9.171, 3.919], [10.107, 0.893, 9.825], [2.273, 9.854, 8.031], [6.43, 1.63, 8.112], [9.3, 8.775, 10.488], [1.421, 0.006, 5.204], [4.043, 3.303, 10.696], [7.353, 5.24, 6.487], [0.306, 1.781, 1.411], [0.936, 5.327, 3.569], [7.991, 6.845, 8.728], [3.791, 8.785, 1.88], [1.251, 7.293, 6.829], [7.531, 3.628, 4.0]]}}, "structure_relaxed_by_dft": {"cubic_cell_side_angstrom": 10.819, "positions_angstrom": {"Al": [[4.716, 3.958, 7.571], [6.815, 7.994, 6.251], [6.619, 8.21, 1.425], [7.417, 0.293, 5.543], [3.965, 7.69, 4.91], [9.563, 3.811, 10.792], [2.044, 2.333, 3.877], [9.281, 2.09, 7.326], [2.997, 0.752, 1.172], [5.116, 10.226, 6.665], [2.623, 5.913, 1.005], [7.594, 5.547, 0.652], [10.158, 2.635, 4.915], [10.37, 4.806, 7.673], [7.188, 2.243, 10.801], [5.653, 2.104, 2.195], [1.396, 8.392, 10.012], [4.297, 10.797, 3.904], [0.066, 6.515, 0.703], [6.519, 6.362, 3.505], [8.528, 1.195, 2.641], [10.78, 8.144, 4.532]], "O": [[6.235, 2.733, 3.711], [4.25, 3.93, 9.235], [1.065, 5.702, 1.948], [5.169, 8.511, 5.976], [7.838, 10.771, 3.688], [9.46, 8.595, 3.497], [1.876, 10.027, 9.579], [10.769, 6.41, 4.148], [0.998, 9.567, 4.317], [7.799, 9.271, 5.534], [10.755, 8.029, 6.263], [6.26, 1.324, 9.653], [0.656, 3.72, 3.966], [1.628, 6.714, 10.561], [0.67, 1.454, 4.861], [3.801, 10.111, 7.716], [2.701, 9.843, 1.348], [4.401, 0.88, 2.402], [0.892, 5.805, 7.276], [9.388, 5.709, 0.714], [2.847, 0.65, 4.628], [8.855, 2.707, 3.622], [3.964, 9.012, 3.591], [10.123, 0.82, 2.234], [7.721, 3.971, 5.555], [10.744, 8.32, 0.336], [8.078, 8.676, 0.679], [1.454, 10.532, 6.786], [3.732, 4.549, 6.234], [7.549, 4.991, 3.18], [2.423, 5.633, 4.089], [3.325, 1.842, 10.723], [10.215, 4.279, 9.272], [10.154, 3.449, 6.519], [0.571, 1.054, 10.805], [3.407, 7.241, 1.755], [7.2, 6.185, 9.904], [1.738, 8.192, 8.167], [5.445, 3.032, 0.734], [3.266, 4.384, 0.791], [6.869, 8.223, 3.293], [10.398, 1.226, 8.29], [7.092, 7.846, 7.895], [8.868, 1.3, 5.78], [7.804, 3.858, 0.343], [5.211, 2.29, 7.285], [10.666, 3.286, 1.235], [2.538, 7.547, 5.852], [9.482, 10.222, 9.881], [6.658, 0.16, 7.256], [5.201, 9.116, 1.223], [6.08, 5.062, 7.361], [6.44, 6.483, 1.64], [9.289, 7.663, 9.263], [1.779, 1.666, 2.213], [4.806, 6.098, 4.264], [7.182, 6.505, 5.377], [7.185, 1.41, 1.576], [8.998, 1.935, 10.427], [3.493, 3.342, 3.905], [5.567, 0.14, 5.077], [7.763, 2.529, 7.97], [8.618, 5.712, 7.507]], "Si": [[3.669, 4.77, 4.667], [8.073, 9.162, 3.905], [10.101, 0.898, 9.813], [2.26, 9.852, 8.021], [6.429, 1.631, 8.099], [9.289, 8.77, 10.476], [1.41, 10.819, 5.192], [4.035, 3.297, 10.687], [7.354, 5.233, 6.473], [0.311, 1.775, 1.42], [0.926, 5.315, 3.564], [7.998, 6.828, 8.714], [3.779, 8.776, 1.89], [1.251, 7.29, 6.82], [7.53, 3.625, 3.984]]}}, "run_times": ["melt and quench on the learned potential PET-MAD-S 1.6 (with VASP's single points, to correct its pressure), 4 runs (100 atoms): 6,080 to 8,054 s each on 4 vCPUs (AMD EPYC).", "r²SCAN+rVV10 relaxation in VASP, 6 runs (100 to 103 atoms): 155 to 364 s each on 16 vCPUs (AMD EPYC).", "r²SCAN response to a field in VASP, 4 runs (100 to 103 atoms): 439 to 1,642 s each on 16 vCPUs (AMD EPYC, Intel Xeon).", "r²SCAN+rVV10 force constants in VASP, 4 runs (100 to 103 atoms): 349 to 525 s each on 16 vCPUs (AMD EPYC, Intel Xeon).", "r²SCAN+rVV10 elastic constants in VASP, 6 runs (100 to 103 atoms): 542 to 925 s each on 16 vCPUs (AMD EPYC).", "HSE06 levels in VASP, 4 runs (100 to 103 atoms): 79 to 111 s each on 16 vCPUs (AMD EPYC, Intel Xeon).", "r²SCAN optical spectrum in VASP, 4 runs (100 to 103 atoms): 299 to 485 s each on 16 vCPUs (AMD EPYC).", "melt and quench on the learned potential PET-MAD-S 1.6, 2 runs (100 to 103 atoms): 3,908 to 9,399 s each on 4 vCPUs (AMD EPYC, Intel Xeon)."]}